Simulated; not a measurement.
{"formula": "GaAs", "space_group": "F-43m", "property": "point defect", "of": {"defect": "La on Ga's site"}, "method": {"name": "r²SCAN supercell at one k-point, searched from several starting structures in PBEsol, corrected for its size, and set against HSE06's band edges", "program": "VASP 6.6.1, with our DFT code for the band edges and the permittivity, and pydefect 0.10.1 for the correction", "known_error": "This sort of defect wasn't checked systematically, but donors' levels deeper than 0.1 eV were 0.4 eV from measured ones on average, and anion vacancies' 0.6 eV; formation energies were 0.5 eV off for Schottky and Frenkel pairs, nearly all in halides, and a like calculation of neutral oxygen vacancies was 0.8 eV off."}, "notes": ["An electron that might trap itself beside it wasn't sought. This La has no valence electron left to give once the defect's charge is 0, so at +2 the further holes are on the host's atoms. Only the nearest neighbours are listed, so longer bonds may be left out."], "caution": "Some of these results are doubtful; see the notes after them.", "values": {"stable_charges": null, "transition_levels": null, "formation_energy_with_fermi_level_at_valence_band_top_eV": null, "formation_energy_with_fermi_level_in_mid_gap_eV": null}, "structure": {"cell": {"a": 5.666}, "sites": [["Ga", "4a", 0, 0, 0], ["As", "4c", 0.25, 0.25, 0.25]], "relaxed_in": "r²SCAN", "starting_structure": "a measured one from the Crystallography Open Database"}, "ground_state": {"method": "r²SCAN", "program": "our DFT code", "energy_above_hull_meV_per_atom": 0, "magnetic_order": "none"}, "notes_on_the_results": {"notes": ["Charges from +2 to −4 were calculated, in a supercell of 54 atoms whose images lie 12.0 Å apart. There, at one mean-value k-point, away from Γ, VASP relaxed 23 defect structures with PBEsol, and then, with r²SCAN, the best at each charge that the defect held. A relaxation stops, often at its first step in the second functional, once it is predicted to gain under 4 meV more in the first or 8 meV in the second, and that gain is counted. One that runs out of steps may have up to 50 meV left. The size correction (after Kumagai and Oba) uses a static permittivity of 13.6.", "The band edges are HSE06's, by our DFT code, 1.4 eV apart. Aligned by the mean electrostatic potential, HSE06's valence-band top lies 0.16 eV below r²SCAN's, and its conduction-band bottom 0.25 eV above r²SCAN's, whose gap is 0.94 eV with the supercell's settings. Unless it is said below, a deep level stays put while those edges move, so its depth changes by that edge's shift.", "The defect's levels aren't settled, since the search for a trapped hole found only one that has at most a quarter of its orbital on any one atom, and whose depth this method can't give. Such a carrier can still be a small polaron that one atom shares with its neighbours. By r²SCAN or r²SCAN+rVV10, with the self-interaction taken out, most that we examined had over two thirds of their orbital on seven atoms.", "What follows is what came out all the same, and none of it is settled. As the Fermi level rises through the gap, the defect's charge goes from +2 to +1, then 0. (+2/+1) lies 0.21 eV above the valence-band top and 1.14 eV below the conduction-band bottom. (+1/0) lies 0.47 eV above the valence-band top and 0.88 eV below the conduction-band bottom.", "At a charge of 0, it has 4 As at 2.79 to 2.92 Å, where Ga had 4 As at 2.45 Å, and lies 0.7 Å off the site. At a charge of +1, with one unpaired electron and 63% of the atoms' spin on two As and one La, it has 4 As at 2.81 to 3.00 Å, where Ga had 4 As at 2.45 Å, and lies 1.0 Å off the site, and 2 As atoms have moved 0.8 Å away from the defect's site. At a charge of +2, it has 4 As at 2.85 to 2.99 Å, where Ga had 4 As at 2.45 Å, and lies 1.1 Å off the site, and 2 As atoms have moved 0.8 to 0.9 Å away from the defect's site.", "Formation energy, not settled: 3.10 eV with the Fermi level in mid-gap (2.42 eV at the valence-band top and 3.10 eV at the conduction-band bottom), under the conditions of growth that favour the defect most, with chemical potentials, counted from the elements at 0 K, of −3.64 eV for La and −0.87 eV for Ga, in equilibrium with solid LaAs from the Materials Project.", "At a charge of +1 the defect can capture an electron from the conduction-band bottom, which frees 0.88 eV. Its luminescence isn't settled, since its levels aren't, so these numbers are only for information. The atoms then move, by 5.4 amu^½ Å in mass-weighted distance, and give 0.33 eV to phonons, so the emission peaks at 0.55 eV. By the forces that set off that motion, the phonons' mean energy is 19 meV, and so the Huang–Rhys factor is 17. That makes the band 0.19 eV wide at half its height in the cold, and 0.31 eV at 300 K. The two states' parabolas cross 0.23 eV up, which is the classical barrier to capture without light. Any error in HSE06's gap passes into these energies.", "At a charge of −4 at least one starting structure didn't settle, or rearranged the whole cell, and is left out. Where La has a partly filled d or f shell, its levels are less sure, since r²SCAN misplaces such a shell. That near the valence-band top, and at so high a charge, (+2/+1) may not lie in the gap at all, given the error of the correction for the cell's size.", "These further numbers aren't settled. At a charge of +1 the search for a trapped hole found one that is bound by 0.52 eV, but only 21% of it lies on its leading atom. The distortion that traps the hole costs 0.26 eV, so that its light would peak at 0.57 eV.", "No functional gave this defect settled charges or levels, so there are none to compare.", "Across a series of dopants on Ga's site in this crystal, r²SCAN, HSE06 and DD-RSH-CAM mostly agree on the trend of the levels that all three give as values. Among 19 dopants, 142 pairs of those levels have the same charges and lie at least 5% of the gap apart in some functional, and all three put 128 of these pairs in the same order. That leaves out any level that one of them doesn't settle, on which they may agree less. On whether a dopant can turn positive, negative, both or neither anywhere in the gap, they agree for 26 of the 29 whose stable charges all three give.", "The remaining notes are on the crystal's structure and ground state.", "At its size, the gap in r²SCAN is typically 20 to 40% too narrow, by our tests, and can be under half the real one."]}, "run_times": {"this_property": ["Our DFT code, r²SCAN single point (2 atoms, 6×6×6 k-mesh): 3 s on 4 vCPUs (AMD EPYC).", "Our DFT code, HSE06 single point with band energies (2 atoms, 7×7×7 k-mesh, bands at 1 k-point): 8 s on 16 vCPUs (AMD EPYC).", "Our DFT code, r²SCAN single point with band energies (2 atoms, 7×7×7 k-mesh, bands at 4 k-points): 4 s on 4 vCPUs (AMD EPYC).", "Our DFT code, r²SCAN DFPT Γ-point phonons, permittivity and Born charges with their ground state (2 atoms, 8×8×8 k-mesh, further k-points of its own for the field's response): 16 s on 4 vCPUs (Intel Xeon).", "pydefect, finite-size charge corrections, 31 runs: 2 to 4 s each on 4 vCPUs (AMD EPYC), summing to 88 s.", "Its runs, timed or not, include those on the perfect crystal, and any on an element, but not those behind its hull of competing phases."]}}